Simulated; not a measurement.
{"material": "amorphous Hf₂Lu₂O₇ on GaN", "family": "amorphous insulators on GaN and silicon carbide", "design": {"channel": "GaN", "host": "Hf", "guest": "Lu", "share": 0.5, "nitrogen": 0}, "what": "one periodic stack of amorphous Hf₂Lu₂O₇ and GaN(0001), with two interfaces", "formula": "Ga120Hf20Lu20H18N120O79", "method": "Quenched from the melt with the learned potential PET-MAD, and partly relaxed in r²SCAN with the channel's inner planes held. The barriers use this stack's line-up, HSE06 edges for the channel, and dielectric-dependent PBE0 edges for the vibrating glass. The channel is two mirrored halves, whose backs are capped with hydrogen and face each other across a gap.", "check_against_measurements": {"summary": "Barriers for holes were compared with 18 photoemission values from three groups, mostly of simple oxides on GaN. A change of insulator within one group's values was 0.63 eV off, against 1.03 eV for predicting no change, but among the metal oxides alone it was hardly better than predicting no change. Barriers for electrons failed the same check (1.6 eV off, no better than no change), and oxynitrides, the interface's own dipole and the other properties are unchecked.", "properties": {"barrier for holes": {"bar": "missed, with an error in a change of 0.63 eV, where 0.5 was allowed and predicting no change gives 1.03", "least_change_taken_as_resolved": "0.65 eV"}}, "failed": {"barrier for electrons": "an error in a change of 1.63 eV, against a bar of 0.50 and 1.60 for predicting no change"}}, "known_limit": "Against 12 measured cases on GaN and SiC, ten of this method's conduction edges were within about 0.8 eV, as often high as low. MgO's was about 3 eV too low, and that of an oxide of Al and Ti 1.5 eV too high. So a change in the barrier for electrons between insulators was no better than predicting none.", "caveats": ["By our own rule, a cell is partly crystallised if its cations' strongest Bragg peak is over half a perfect crystal's. Glassy ones have 0.15 to 0.4 of it, and some lie between.", "The hybrid's gaps of these glasses can miss those of real films by about 2 eV either way. Silica's is 9.9 eV against a measured 8.9 (Afanas'ev and Stesmans, 2000), and MgO's barriers on GaN are 2.3 eV for holes and 0.1 for electrons, against a measured 1.2 and 2.8 (Supardan and colleagues, 2019)."], "against_photoemission": "This very pair wasn't compared. In the check's HfO₂ on GaN, the barrier for holes is 0.31 eV above the median of 2 series of measurements (whose values span 1.3 eV). This design may miss by another amount.", "quench_ps": 14.1, "partly_crystallised": false, "strongest_bragg_peak_of_the_cations": 0.28, "barriers_ev": {"electrons": 1.513, "holes": 1.363}, "r2scan_gap_at_one_k_point_ev": 2.36, "largest_force_left_ev_angstrom": 0.053, "structure_from_learned_potential": {"lattice_angstrom": [[9.567, 5.524, 0.0], [-9.567, 5.524, 0.0], [0.0, 0.0, 47.55]], "sites_fractional": [["Ga", 0.9938, 0.4941, 0.5897], ["Ga", 0.1627, 0.8277, 0.5878], ["Ga", 0.9983, 0.9987, 0.5904], ["Ga", 0.1662, 0.3334, 0.5898], ["Ga", 0.3233, 0.661, 0.5895], ["Ga", 0.3268, 0.1599, 0.5903], ["Ga", 0.4926, 0.4976, 0.5892], ["Ga", 0.6629, 0.8304, 0.5831], ["Ga", 0.4988, 0.0004, 0.5903], ["Ga", 0.6654, 0.3328, 0.5919], ["Ga", 0.8316, 0.6659, 0.5937], ["Ga", 0.8315, 0.1681, 0.5916], ["N", 0.1592, 0.6598, 0.5752], ["N", 0.3308, 0.9956, 0.5758], ["N", 0.1645, 0.1656, 0.5763], ["N", 0.3298, 0.4994, 0.5753], ["N", 0.4943, 0.8297, 0.5771], ["N", 0.4971, 0.3301, 0.5779], ["N", 0.6642, 0.6639, 0.5766], ["N", 0.8298, 0.0002, 0.5772], ["N", 0.6673, 0.1687, 0.577], ["N", 0.8286, 0.499, 0.5775], ["N", 0.994, 0.8303, 0.5768], ["N", 0.9976, 0.33, 0.5765], ["Ga", 0.1653, 0.6653, 0.5348], ["Ga", 0.333, 0.9997, 0.5352], ["Ga", 0.167, 0.1669, 0.5355], ["Ga", 0.3326, 0.4997, 0.535], ["Ga", 0.4975, 0.833, 0.5349], ["Ga", 0.5, 0.3323, 0.5361], ["Ga", 0.6671, 0.6646, 0.535], ["Ga", 0.835, 0.0023, 0.5351], ["Ga", 0.6674, 0.1678, 0.5359], ["Ga", 0.8326, 0.5, 0.5362], ["Ga", 0.9985, 0.8324, 0.5359], ["Ga", 1.0, 0.3332, 0.5356], ["N", 0.0, 0.5, 0.522], ["N", 0.1667, 0.8333, 0.522], ["N", 0.0, 0.0, 0.522], ["N", 0.1667, 0.3333, 0.522], ["N", 0.3333, 0.6667, 0.522], ["N", 0.3333, 0.1667, 0.522], ["N", 0.5, 0.5, 0.522], ["N", 0.6667, 0.8333, 0.522], ["N", 0.5, 0.0, 0.522], ["N", 0.6667, 0.3333, 0.522], ["N", 0.8333, 0.6667, 0.522], ["N", 0.8333, 0.1667, 0.522], ["Ga", 0.0, 0.5, 0.4808], ["Ga", 0.1667, 0.8333, 0.4808], ["Ga", 0.0, 0.0, 0.4808], ["Ga", 0.1667, 0.3333, 0.4808], ["Ga", 0.3333, 0.6667, 0.4808], ["Ga", 0.3333, 0.1667, 0.4808], ["Ga", 0.5, 0.5, 0.4808], ["Ga", 0.6667, 0.8333, 0.4808], ["Ga", 0.5, 0.0, 0.4808], ["Ga", 0.6667, 0.3333, 0.4808], ["Ga", 0.8333, 0.6667, 0.4808], ["Ga", 0.8333, 0.1667, 0.4808], ["N", 0.1667, 0.6667, 0.4674], ["N", 0.3333, 1.0, 0.4674], ["N", 0.1667, 0.1667, 0.4674], ["N", 0.3333, 0.5, 0.4674], ["N", 0.5, 0.8333, 0.4674], ["N", 0.5, 0.3333, 0.4674], ["N", 0.6667, 0.6667, 0.4674], ["N", 0.8333, 1.0, 0.4674], ["N", 0.6667, 0.1667, 0.4674], ["N", 0.8333, 0.5, 0.4674], ["N", 0.0, 0.8333, 0.4674], ["N", 1.0, 0.3333, 0.4674], ["Ga", 0.1667, 0.6667, 0.4262], ["Ga", 0.3333, 1.0, 0.4262], ["Ga", 0.1667, 0.1667, 0.4262], ["Ga", 0.3333, 0.5, 0.4262], ["Ga", 0.5, 0.8333, 0.4262], ["Ga", 0.5, 0.3333, 0.4262], ["Ga", 0.6667, 0.6667, 0.4262], ["Ga", 0.8333, 1.0, 0.4262], ["Ga", 0.6667, 0.1667, 0.4262], ["Ga", 0.8333, 0.5, 0.4262], ["Ga", 0.0, 0.8333, 0.4262], ["Ga", 1.0, 0.3333, 0.4262], ["N", 0.0, 0.5, 0.4127], ["N", 0.1667, 0.8333, 0.4127], ["N", 0.0, 0.0, 0.4127], ["N", 0.1667, 0.3333, 0.4127], ["N", 0.3333, 0.6667, 0.4127], ["N", 0.3333, 0.1667, 0.4127], ["N", 0.5, 0.5, 0.4127], ["N", 0.6667, 0.8333, 0.4127], ["N", 0.5, 0.0, 0.4127], ["N", 0.6667, 0.3333, 0.4127], ["N", 0.8333, 0.6667, 0.4127], ["N", 0.8333, 0.1667, 0.4127], ["Ga", 0.0, 0.5, 0.3716], ["Ga", 0.1667, 0.8333, 0.3716], ["Ga", 0.0, 0.0, 0.3716], ["Ga", 0.1667, 0.3333, 0.3716], ["Ga", 0.3333, 0.6667, 0.3716], ["Ga", 0.3333, 0.1667, 0.3716], ["Ga", 0.5, 0.5, 0.3716], ["Ga", 0.6667, 0.8333, 0.3716], ["Ga", 0.5, 0.0, 0.3716], ["Ga", 0.6667, 0.3333, 0.3716], ["Ga", 0.8333, 0.6667, 0.3716], ["Ga", 0.8333, 0.1667, 0.3716], ["N", 0.1667, 0.6667, 0.3581], ["N", 0.3333, 1.0, 0.3581], ["N", 0.1667, 0.1667, 0.3581], ["N", 0.3333, 0.5, 0.3581], ["N", 0.5, 0.8333, 0.3581], ["N", 0.5, 0.3333, 0.3581], ["N", 0.6667, 0.6667, 0.3581], ["N", 0.8333, 1.0, 0.3581], ["N", 0.6667, 0.1667, 0.3581], ["N", 0.8333, 0.5, 0.3581], ["N", 0.0, 0.8333, 0.3581], ["N", 1.0, 0.3333, 0.3581], ["H", 0.3333, 1.0, 0.3367], ["H", 0.1667, 0.1667, 0.3367], ["H", 0.3333, 0.5, 0.3367], ["H", 0.5, 0.8333, 0.3367], ["H", 0.6667, 0.6667, 0.3367], ["H", 0.6667, 0.1667, 0.3367], ["H", 0.8333, 0.5, 0.3367], ["H", 0.0, 0.8333, 0.3367], ["H", 1.0, 0.3333, 0.3367], ["Ga", 0.0031, 0.5054, 0.002], ["Ga", 0.1684, 0.8371, 0.9984], ["Ga", 0.0029, 0.0046, 0.0008], ["Ga", 0.1687, 0.3378, 0.9993], ["Ga", 0.3339, 0.67, 0.9992], ["Ga", 0.3398, 0.1718, 1.0], ["Ga", 0.5021, 0.5055, 0.9988], ["Ga", 0.67, 0.8406, 0.0011], ["Ga", 0.5044, 0.0064, 0.9998], ["Ga", 0.6705, 0.3391, 0.0022], ["Ga", 0.834, 0.67, 0.9989], ["Ga", 0.8372, 0.1759, 0.0018], ["N", 0.1698, 0.6734, 0.0136], ["N", 0.3353, 0.003, 0.0129], ["N", 0.1711, 0.1708, 0.0127], ["N", 0.3359, 0.5047, 0.0132], ["N", 0.5012, 0.8377, 0.0129], ["N", 0.503, 0.3403, 0.0139], ["N", 0.6689, 0.6716, 0.0128], ["N", 0.8372, 0.0062, 0.0142], ["N", 0.6681, 0.1706, 0.0145], ["N", 0.8362, 0.507, 0.0142], ["N", 0.0002, 0.8357, 0.0129], ["N", 0.0054, 0.3397, 0.0144], ["Ga", 0.1677, 0.6682, 0.0545], ["Ga", 0.3333, 0.0001, 0.0541], ["Ga", 0.1675, 0.1675, 0.0542], ["Ga", 0.3339, 0.5008, 0.0541], ["Ga", 0.4997, 0.8337, 0.0543], ["Ga", 0.5001, 0.3345, 0.0547], ["Ga", 0.667, 0.6667, 0.0542], ["Ga", 0.834, 0.0006, 0.0549], ["Ga", 0.6665, 0.1666, 0.0551], ["Ga", 0.8339, 0.5014, 0.055], ["Ga", 0.0001, 0.8331, 0.0541], ["Ga", 0.0013, 0.3342, 0.055], ["N", 0.0, 0.5, 0.0681], ["N", 0.1667, 0.8333, 0.0681], ["N", 0.0, 0.0, 0.0681], ["N", 0.1667, 0.3333, 0.0681], ["N", 0.3333, 0.6667, 0.0681], ["N", 0.3333, 0.1667, 0.0681], ["N", 0.5, 0.5, 0.0681], ["N", 0.6667, 0.8333, 0.0681], ["N", 0.5, 0.0, 0.0681], ["N", 0.6667, 0.3333, 0.0681], ["N", 0.8333, 0.6667, 0.0681], ["N", 0.8333, 0.1667, 0.0681], ["Ga", 0.0, 0.5, 0.1092], ["Ga", 0.1667, 0.8333, 0.1092], ["Ga", 0.0, 0.0, 0.1092], ["Ga", 0.1667, 0.3333, 0.1092], ["Ga", 0.3333, 0.6667, 0.1092], ["Ga", 0.3333, 0.1667, 0.1092], ["Ga", 0.5, 0.5, 0.1092], ["Ga", 0.6667, 0.8333, 0.1092], ["Ga", 0.5, 0.0, 0.1092], ["Ga", 0.6667, 0.3333, 0.1092], ["Ga", 0.8333, 0.6667, 0.1092], ["Ga", 0.8333, 0.1667, 0.1092], ["N", 0.1667, 0.6667, 0.1227], ["N", 0.3333, 1.0, 0.1227], ["N", 0.1667, 0.1667, 0.1227], ["N", 0.3333, 0.5, 0.1227], ["N", 0.5, 0.8333, 0.1227], ["N", 0.5, 0.3333, 0.1227], ["N", 0.6667, 0.6667, 0.1227], ["N", 0.8333, 1.0, 0.1227], ["N", 0.6667, 0.1667, 0.1227], ["N", 0.8333, 0.5, 0.1227], ["N", 0.0, 0.8333, 0.1227], ["N", 1.0, 0.3333, 0.1227], ["Ga", 0.1667, 0.6667, 0.1639], ["Ga", 0.3333, 1.0, 0.1639], ["Ga", 0.1667, 0.1667, 0.1639], ["Ga", 0.3333, 0.5, 0.1639], ["Ga", 0.5, 0.8333, 0.1639], ["Ga", 0.5, 0.3333, 0.1639], ["Ga", 0.6667, 0.6667, 0.1639], ["Ga", 0.8333, 1.0, 0.1639], ["Ga", 0.6667, 0.1667, 0.1639], ["Ga", 0.8333, 0.5, 0.1639], ["Ga", 0.0, 0.8333, 0.1639], ["Ga", 1.0, 0.3333, 0.1639], ["N", 0.0, 0.5, 0.1773], ["N", 0.1667, 0.8333, 0.1773], ["N", 0.0, 0.0, 0.1773], ["N", 0.1667, 0.3333, 0.1773], ["N", 0.3333, 0.6667, 0.1773], ["N", 0.3333, 0.1667, 0.1773], ["N", 0.5, 0.5, 0.1773], ["N", 0.6667, 0.8333, 0.1773], ["N", 0.5, 0.0, 0.1773], ["N", 0.6667, 0.3333, 0.1773], ["N", 0.8333, 0.6667, 0.1773], ["N", 0.8333, 0.1667, 0.1773], ["Ga", 0.0, 0.5, 0.2185], ["Ga", 0.1667, 0.8333, 0.2185], ["Ga", 0.0, 0.0, 0.2185], ["Ga", 0.1667, 0.3333, 0.2185], ["Ga", 0.3333, 0.6667, 0.2185], ["Ga", 0.3333, 0.1667, 0.2185], ["Ga", 0.5, 0.5, 0.2185], ["Ga", 0.6667, 0.8333, 0.2185], ["Ga", 0.5, 0.0, 0.2185], ["Ga", 0.6667, 0.3333, 0.2185], ["Ga", 0.8333, 0.6667, 0.2185], ["Ga", 0.8333, 0.1667, 0.2185], ["N", 0.1667, 0.6667, 0.2319], ["N", 0.3333, 1.0, 0.2319], ["N", 0.1667, 0.1667, 0.2319], ["N", 0.3333, 0.5, 0.2319], ["N", 0.5, 0.8333, 0.2319], ["N", 0.5, 0.3333, 0.2319], ["N", 0.6667, 0.6667, 0.2319], ["N", 0.8333, 1.0, 0.2319], ["N", 0.6667, 0.1667, 0.2319], ["N", 0.8333, 0.5, 0.2319], ["N", 0.0, 0.8333, 0.2319], ["N", 1.0, 0.3333, 0.2319], ["H", 0.3333, 1.0, 0.2534], ["H", 0.1667, 0.1667, 0.2534], ["H", 0.3333, 0.5, 0.2534], ["H", 0.5, 0.8333, 0.2534], ["H", 0.6667, 0.6667, 0.2534], ["H", 0.6667, 0.1667, 0.2534], ["H", 0.8333, 0.5, 0.2534], ["H", 0.0, 0.8333, 0.2534], ["H", 1.0, 0.3333, 0.2534], ["O", 0.5107, 0.4955, 0.7953], ["Hf", 0.0228, 0.1971, 0.7643], ["O", 0.1483, 0.3304, 0.7934], ["Hf", 0.0203, 0.8469, 0.8327], ["O", 0.9728, 0.4767, 0.6291], ["O", 0.1716, 0.2789, 0.7368], ["O", 0.4414, 0.025, 0.9068], ["O", 0.3314, 0.203, 0.7834], ["O", 0.6908, 0.3373, 0.7988], ["O", 0.7305, 0.324, 0.8623], ["O", 0.3248, 0.8854, 0.7616], ["O", 0.1556, 0.8487, 0.9601], ["O", 0.5605, 0.5337, 0.8984], ["O", 0.99, 0.9999, 0.961], ["Lu", 0.0792, 0.654, 0.8811], ["O", 0.8479, 0.1812, 0.9637], ["O", 0.1897, 0.8794, 0.8598], ["Lu", 0.0271, 0.1781, 0.6549], ["O", 0.0852, 0.7692, 0.6802], ["Hf", 0.4495, 0.7861, 0.7621], ["O", 0.6866, 0.3548, 0.9129], ["O", 0.3328, 0.9926, 0.6763], ["O", 0.0903, 0.8431, 0.7382], ["O", 0.5466, 0.78, 0.9125], ["O", 0.1569, 0.0061, 0.9093], ["Lu", 0.4193, 0.6187, 0.8838], ["Hf", 0.2204, 0.0097, 0.7653], ["O", 0.4752, 0.505, 0.6274], ["O", 0.0262, 0.0149, 0.7717], ["Lu", 0.723, 0.1002, 0.7197], ["O", 0.51, 0.5953, 0.6787], ["O", 0.9699, 0.4442, 0.9092], ["Hf", 0.6015, 0.6594, 0.823], ["O", 0.1798, 0.3482, 0.9607], ["O", 0.2645, 0.687, 0.9015], ["O", 0.4325, 0.6168, 0.7423], ["Lu", 0.2663, 0.2208, 0.7022], ["O", 0.9511, 0.3183, 0.7463], ["O", 0.8224, 0.7714, 0.8074], ["Hf", 0.3104, 0.0534, 0.883], ["O", 0.6647, 0.7971, 0.8559], ["O", 0.2859, 0.6382, 0.6275], ["O", 0.9045, 0.227, 0.6866], ["O", 0.5062, 0.5169, 0.9598], ["O", 0.6477, 0.1988, 0.6829], ["O", 0.4583, 0.2938, 0.6761], ["Lu", 0.1792, 0.4993, 0.8184], ["Hf", 0.4756, 0.1354, 0.6521], ["Hf", 0.8111, 0.8622, 0.7701], ["O", 0.815, 0.0398, 0.7558], ["O", 0.1471, 0.7977, 0.6258], ["Hf", 0.825, 0.3133, 0.6574], ["O", 0.3182, 0.6733, 0.9607], ["O", 0.9589, 0.6783, 0.9131], ["O", 0.1385, 0.636, 0.7279], ["O", 0.0921, 0.0673, 0.6825], ["O", 0.6832, 0.8605, 0.9619], ["O", 0.2049, 0.358, 0.6817], ["Hf", 0.1136, 0.6416, 0.6525], ["O", 0.2702, 0.4424, 0.9064], ["Lu", 0.631, 0.5053, 0.6541], ["O", 0.9465, 0.4883, 0.6826], ["Lu", 0.2768, 0.8698, 0.7137], ["Lu", 0.6538, 0.6872, 0.9331], ["O", 0.4273, 0.2172, 0.8544], ["Lu", 0.5664, 0.2949, 0.714], ["O", 0.8306, 0.1139, 0.9052], ["O", 0.9976, 0.507, 0.9632], ["O", 0.526, 0.9078, 0.7271], ["O", 0.1289, 0.8629, 0.798], ["O", 0.5124, 0.0246, 0.9605], ["O", 0.8473, 0.8789, 0.9133], ["Lu", 0.9348, 0.6566, 0.7125], ["Hf", 0.8739, 0.2862, 0.8782], ["O", 0.6845, 0.3449, 0.9635], ["Lu", 0.8382, 0.4713, 0.8304], ["Hf", 0.8381, 0.0281, 0.9427], ["Lu", 0.3476, 0.4117, 0.7664], ["O", 0.4207, 0.248, 0.9075], ["O", 0.8529, 0.1874, 0.6306], ["Hf", 0.0228, 0.863, 0.9348], ["O", 0.0042, 0.009, 0.6285], ["O", 0.3776, 0.1976, 0.9614], ["Hf", 0.5802, 0.3796, 0.8798], ["O", 0.2348, 0.6037, 0.6781], ["O", 0.9876, 0.9765, 0.8549], ["Lu", 0.0901, 0.4378, 0.7077], ["O", 0.8576, 0.1395, 0.8524], ["O", 0.1783, 0.3442, 0.6284], ["O", 0.634, 0.4977, 0.8421], ["O", 0.2775, 0.6459, 0.7855], ["Lu", 0.1348, 0.9499, 0.6526], ["O", 0.5206, 0.0216, 0.6277], ["O", 0.987, 0.4927, 0.7972], ["Lu", 0.1599, 0.5023, 0.9358], ["Hf", 0.3247, 0.511, 0.6532], ["Lu", 0.4155, 0.8412, 0.9315], ["Hf", 0.8266, 0.3773, 0.7672], ["Lu", 0.1117, 0.6885, 0.7698], ["O", 0.7051, 0.525, 0.6996], ["Hf", 0.5763, 0.6003, 0.7171], ["O", 0.6089, 0.797, 0.7871], ["O", 0.3947, 0.5872, 0.8382], ["O", 0.8031, 0.65, 0.6313], ["Lu", 0.3441, 0.3521, 0.936], ["O", 0.0216, 0.4585, 0.8537], ["O", 0.7584, 0.7483, 0.7358], ["Hf", 0.8518, 0.4973, 0.938], ["O", 0.8298, 0.6636, 0.9584], ["O", 0.675, 0.2337, 0.742], ["O", 0.3165, 0.1244, 0.6284], ["O", 0.9371, 0.6637, 0.8498], ["Hf", 0.5261, 0.1908, 0.9386], ["O", 0.6631, 0.3296, 0.633], ["O", 0.3341, 0.0994, 0.7287], ["Hf", 0.8248, 0.9659, 0.8732], ["O", 0.8771, 0.5567, 0.7525], ["O", 0.4672, 0.403, 0.7313], ["Lu", 0.4977, 0.3106, 0.8126]]}, "structure_after_r2scan": {"lattice_angstrom": [[9.567, 5.524, 0.0], [-9.567, 5.524, 0.0], [0.0, 0.0, 47.55]], "sites_fractional": [["Ga", 0.995, 0.4925, 0.5898], ["Ga", 0.1638, 0.8254, 0.5879], ["Ga", 0.9999, 0.9966, 0.5905], ["Ga", 0.1675, 0.3318, 0.5899], ["Ga", 0.3249, 0.6593, 0.5897], ["Ga", 0.3283, 0.1579, 0.5905], ["Ga", 0.4943, 0.496, 0.5893], ["Ga", 0.6642, 0.8293, 0.5835], ["Ga", 0.5001, 0.9986, 0.5903], ["Ga", 0.6671, 0.3313, 0.592], ["Ga", 0.8323, 0.6637, 0.5934], ["Ga", 0.8333, 0.1664, 0.5916], ["N", 0.1607, 0.6577, 0.5752], ["N", 0.3319, 0.9938, 0.5759], ["N", 0.166, 0.1641, 0.5765], ["N", 0.3313, 0.4979, 0.5755], ["N", 0.4954, 0.8281, 0.577], ["N", 0.4985, 0.3284, 0.578], ["N", 0.6652, 0.6627, 0.5766], ["N", 0.8316, 0.9988, 0.5773], ["N", 0.6687, 0.1673, 0.577], ["N", 0.8301, 0.4972, 0.5774], ["N", 0.9956, 0.8285, 0.5768], ["N", 0.9991, 0.3287, 0.5765], ["Ga", 0.1654, 0.665, 0.535], ["Ga", 0.3332, 0.9996, 0.5354], ["Ga", 0.1672, 0.1668, 0.5357], ["Ga", 0.3327, 0.4995, 0.5352], ["Ga", 0.4976, 0.8328, 0.5351], ["Ga", 0.5001, 0.332, 0.5363], ["Ga", 0.6672, 0.6645, 0.5352], ["Ga", 0.8352, 0.0022, 0.5353], ["Ga", 0.6676, 0.1678, 0.5361], ["Ga", 0.8328, 0.4997, 0.5363], ["Ga", 0.9987, 0.8322, 0.5359], ["Ga", 0.0003, 0.3332, 0.5357], ["N", 0.0, 0.5, 0.522], ["N", 0.1667, 0.8333, 0.522], ["N", 0.0, 0.0, 0.522], ["N", 0.1667, 0.3333, 0.522], ["N", 0.3333, 0.6667, 0.522], ["N", 0.3333, 0.1667, 0.522], ["N", 0.5, 0.5, 0.522], ["N", 0.6667, 0.8333, 0.522], ["N", 0.5, 0.0, 0.522], ["N", 0.6667, 0.3333, 0.522], ["N", 0.8333, 0.6667, 0.522], ["N", 0.8333, 0.1667, 0.522], ["Ga", 0.0, 0.5, 0.4808], ["Ga", 0.1667, 0.8333, 0.4808], ["Ga", 0.0, 0.0, 0.4808], ["Ga", 0.1667, 0.3333, 0.4808], ["Ga", 0.3333, 0.6667, 0.4808], ["Ga", 0.3333, 0.1667, 0.4808], ["Ga", 0.5, 0.5, 0.4808], ["Ga", 0.6667, 0.8333, 0.4808], ["Ga", 0.5, 0.0, 0.4808], ["Ga", 0.6667, 0.3333, 0.4808], ["Ga", 0.8333, 0.6667, 0.4808], ["Ga", 0.8333, 0.1667, 0.4808], ["N", 0.1667, 0.6667, 0.4674], ["N", 0.3333, 1.0, 0.4674], ["N", 0.1667, 0.1667, 0.4674], ["N", 0.3333, 0.5, 0.4674], ["N", 0.5, 0.8333, 0.4674], ["N", 0.5, 0.3333, 0.4674], ["N", 0.6667, 0.6667, 0.4674], ["N", 0.8333, 1.0, 0.4674], ["N", 0.6667, 0.1667, 0.4674], ["N", 0.8333, 0.5, 0.4674], ["N", 0.0, 0.8333, 0.4674], ["N", 1.0, 0.3333, 0.4674], ["Ga", 0.1667, 0.6667, 0.4262], ["Ga", 0.3333, 1.0, 0.4262], ["Ga", 0.1667, 0.1667, 0.4262], ["Ga", 0.3333, 0.5, 0.4262], ["Ga", 0.5, 0.8333, 0.4262], ["Ga", 0.5, 0.3333, 0.4262], ["Ga", 0.6667, 0.6667, 0.4262], ["Ga", 0.8333, 1.0, 0.4262], ["Ga", 0.6667, 0.1667, 0.4262], ["Ga", 0.8333, 0.5, 0.4262], ["Ga", 0.0, 0.8333, 0.4262], ["Ga", 1.0, 0.3333, 0.4262], ["N", 0.0, 0.5, 0.4127], ["N", 0.1667, 0.8333, 0.4127], ["N", 0.0, 0.0, 0.4127], ["N", 0.1667, 0.3333, 0.4127], ["N", 0.3333, 0.6667, 0.4127], ["N", 0.3333, 0.1667, 0.4127], ["N", 0.5, 0.5, 0.4127], ["N", 0.6667, 0.8333, 0.4127], ["N", 0.5, 0.0, 0.4127], ["N", 0.6667, 0.3333, 0.4127], ["N", 0.8333, 0.6667, 0.4127], ["N", 0.8333, 0.1667, 0.4127], ["Ga", 0.0, 0.5, 0.3716], ["Ga", 0.1667, 0.8333, 0.3716], ["Ga", 0.0, 0.0, 0.3716], ["Ga", 0.1667, 0.3333, 0.3716], ["Ga", 0.3333, 0.6667, 0.3716], ["Ga", 0.3333, 0.1667, 0.3716], ["Ga", 0.5, 0.5, 0.3716], ["Ga", 0.6667, 0.8333, 0.3716], ["Ga", 0.5, 0.0, 0.3716], ["Ga", 0.6667, 0.3333, 0.3716], ["Ga", 0.8333, 0.6667, 0.3716], ["Ga", 0.8333, 0.1667, 0.3716], ["N", 0.1667, 0.6667, 0.3581], ["N", 0.3333, 1.0, 0.3581], ["N", 0.1667, 0.1667, 0.3581], ["N", 0.3333, 0.5, 0.3581], ["N", 0.5, 0.8333, 0.3581], ["N", 0.5, 0.3333, 0.3581], ["N", 0.6667, 0.6667, 0.3581], ["N", 0.8333, 1.0, 0.3581], ["N", 0.6667, 0.1667, 0.3581], ["N", 0.8333, 0.5, 0.3581], ["N", 0.0, 0.8333, 0.3581], ["N", 1.0, 0.3333, 0.3581], ["H", 0.3333, 1.0, 0.3367], ["H", 0.1667, 0.1667, 0.3367], ["H", 0.3333, 0.5, 0.3367], ["H", 0.5, 0.8333, 0.3367], ["H", 0.6667, 0.6667, 0.3367], ["H", 0.6667, 0.1667, 0.3367], ["H", 0.8333, 0.5, 0.3367], ["H", 0.0, 0.8333, 0.3367], ["H", 1.0, 0.3333, 0.3367], ["Ga", 0.0027, 0.5043, 0.0019], ["Ga", 0.1679, 0.8363, 0.9985], ["Ga", 0.0024, 0.0031, 0.0007], ["Ga", 0.1687, 0.3368, 0.9991], ["Ga", 0.333, 0.6689, 0.9992], ["Ga", 0.3395, 0.171, 0.0], ["Ga", 0.5017, 0.5047, 0.999], ["Ga", 0.6693, 0.8391, 0.001], ["Ga", 0.5038, 0.0053, 0.9998], ["Ga", 0.67, 0.3376, 0.0022], ["Ga", 0.8335, 0.6686, 0.9987], ["Ga", 0.8367, 0.1742, 0.0016], ["N", 0.1692, 0.6723, 0.0136], ["N", 0.3351, 0.0024, 0.013], ["N", 0.1707, 0.1698, 0.0126], ["N", 0.3355, 0.5038, 0.0132], ["N", 0.5007, 0.8366, 0.0129], ["N", 0.503, 0.3396, 0.0139], ["N", 0.669, 0.6707, 0.0128], ["N", 0.8368, 0.0048, 0.0142], ["N", 0.6681, 0.1696, 0.0145], ["N", 0.8359, 0.5059, 0.0141], ["N", 0.9997, 0.8345, 0.0129], ["N", 0.005, 0.3385, 0.0142], ["Ga", 0.1676, 0.6681, 0.0544], ["Ga", 0.3333, 0.0, 0.0541], ["Ga", 0.1674, 0.1675, 0.0541], ["Ga", 0.3337, 0.5006, 0.0541], ["Ga", 0.4996, 0.8336, 0.0542], ["Ga", 0.5001, 0.3345, 0.0546], ["Ga", 0.6671, 0.6667, 0.0541], ["Ga", 0.8339, 0.0005, 0.0549], ["Ga", 0.6665, 0.1665, 0.055], ["Ga", 0.8338, 0.5014, 0.0549], ["Ga", 0.9999, 0.8329, 0.0541], ["Ga", 0.0012, 0.334, 0.0549], ["N", 0.0, 0.5, 0.0681], ["N", 0.1667, 0.8333, 0.0681], ["N", 0.0, 0.0, 0.0681], ["N", 0.1667, 0.3333, 0.0681], ["N", 0.3333, 0.6667, 0.0681], ["N", 0.3333, 0.1667, 0.0681], ["N", 0.5, 0.5, 0.0681], ["N", 0.6667, 0.8333, 0.0681], ["N", 0.5, 0.0, 0.0681], ["N", 0.6667, 0.3333, 0.0681], ["N", 0.8333, 0.6667, 0.0681], ["N", 0.8333, 0.1667, 0.0681], ["Ga", 0.0, 0.5, 0.1092], ["Ga", 0.1667, 0.8333, 0.1092], ["Ga", 0.0, 0.0, 0.1092], ["Ga", 0.1667, 0.3333, 0.1092], ["Ga", 0.3333, 0.6667, 0.1092], ["Ga", 0.3333, 0.1667, 0.1092], ["Ga", 0.5, 0.5, 0.1092], ["Ga", 0.6667, 0.8333, 0.1092], ["Ga", 0.5, 0.0, 0.1092], ["Ga", 0.6667, 0.3333, 0.1092], ["Ga", 0.8333, 0.6667, 0.1092], ["Ga", 0.8333, 0.1667, 0.1092], ["N", 0.1667, 0.6667, 0.1227], ["N", 0.3333, 1.0, 0.1227], ["N", 0.1667, 0.1667, 0.1227], ["N", 0.3333, 0.5, 0.1227], ["N", 0.5, 0.8333, 0.1227], ["N", 0.5, 0.3333, 0.1227], ["N", 0.6667, 0.6667, 0.1227], ["N", 0.8333, 1.0, 0.1227], ["N", 0.6667, 0.1667, 0.1227], ["N", 0.8333, 0.5, 0.1227], ["N", 0.0, 0.8333, 0.1227], ["N", 1.0, 0.3333, 0.1227], ["Ga", 0.1667, 0.6667, 0.1639], ["Ga", 0.3333, 1.0, 0.1639], ["Ga", 0.1667, 0.1667, 0.1639], ["Ga", 0.3333, 0.5, 0.1639], ["Ga", 0.5, 0.8333, 0.1639], ["Ga", 0.5, 0.3333, 0.1639], ["Ga", 0.6667, 0.6667, 0.1639], ["Ga", 0.8333, 1.0, 0.1639], ["Ga", 0.6667, 0.1667, 0.1639], ["Ga", 0.8333, 0.5, 0.1639], ["Ga", 0.0, 0.8333, 0.1639], ["Ga", 1.0, 0.3333, 0.1639], ["N", 0.0, 0.5, 0.1773], ["N", 0.1667, 0.8333, 0.1773], ["N", 0.0, 0.0, 0.1773], ["N", 0.1667, 0.3333, 0.1773], ["N", 0.3333, 0.6667, 0.1773], ["N", 0.3333, 0.1667, 0.1773], ["N", 0.5, 0.5, 0.1773], ["N", 0.6667, 0.8333, 0.1773], ["N", 0.5, 0.0, 0.1773], ["N", 0.6667, 0.3333, 0.1773], ["N", 0.8333, 0.6667, 0.1773], ["N", 0.8333, 0.1667, 0.1773], ["Ga", 0.0, 0.5, 0.2185], ["Ga", 0.1667, 0.8333, 0.2185], ["Ga", 0.0, 0.0, 0.2185], ["Ga", 0.1667, 0.3333, 0.2185], ["Ga", 0.3333, 0.6667, 0.2185], ["Ga", 0.3333, 0.1667, 0.2185], ["Ga", 0.5, 0.5, 0.2185], ["Ga", 0.6667, 0.8333, 0.2185], ["Ga", 0.5, 0.0, 0.2185], ["Ga", 0.6667, 0.3333, 0.2185], ["Ga", 0.8333, 0.6667, 0.2185], ["Ga", 0.8333, 0.1667, 0.2185], ["N", 0.1667, 0.6667, 0.2319], ["N", 0.3333, 1.0, 0.2319], ["N", 0.1667, 0.1667, 0.2319], ["N", 0.3333, 0.5, 0.2319], ["N", 0.5, 0.8333, 0.2319], ["N", 0.5, 0.3333, 0.2319], ["N", 0.6667, 0.6667, 0.2319], ["N", 0.8333, 1.0, 0.2319], ["N", 0.6667, 0.1667, 0.2319], ["N", 0.8333, 0.5, 0.2319], ["N", 0.0, 0.8333, 0.2319], ["N", 1.0, 0.3333, 0.2319], ["H", 0.3333, 1.0, 0.2534], ["H", 0.1667, 0.1667, 0.2534], ["H", 0.3333, 0.5, 0.2534], ["H", 0.5, 0.8333, 0.2534], ["H", 0.6667, 0.6667, 0.2534], ["H", 0.6667, 0.1667, 0.2534], ["H", 0.8333, 0.5, 0.2534], ["H", 0.0, 0.8333, 0.2534], ["H", 1.0, 0.3333, 0.2534], ["O", 0.5085, 0.4876, 0.7953], ["Hf", 0.0231, 0.1889, 0.7642], ["O", 0.1487, 0.3208, 0.7934], ["Hf", 0.0204, 0.8407, 0.8328], ["O", 0.975, 0.4726, 0.6291], ["O", 0.171, 0.2707, 0.7364], ["O", 0.4407, 0.0207, 0.9068], ["O", 0.3317, 0.1951, 0.7828], ["O", 0.6905, 0.3294, 0.7986], ["O", 0.729, 0.317, 0.8627], ["O", 0.3252, 0.8764, 0.7623], ["O", 0.1537, 0.8455, 0.9603], ["O", 0.5563, 0.5275, 0.8986], ["O", 0.9881, 0.9947, 0.9611], ["Lu", 0.0782, 0.6471, 0.881], ["O", 0.8452, 0.1739, 0.9635], ["O", 0.1883, 0.8739, 0.8599], ["Lu", 0.0302, 0.1728, 0.6551], ["O", 0.0913, 0.7632, 0.6803], ["Hf", 0.4486, 0.7769, 0.7622], ["O", 0.6835, 0.3517, 0.913], ["O", 0.3377, 0.9858, 0.6759], ["O", 0.0933, 0.8355, 0.738], ["O", 0.5499, 0.7792, 0.912], ["O", 0.1561, 0.0014, 0.9092], ["Lu", 0.4199, 0.6165, 0.8833], ["Hf", 0.2203, 0.9996, 0.7651], ["O", 0.4779, 0.5007, 0.6275], ["O", 0.0255, 0.0063, 0.7712], ["Lu", 0.7225, 0.0909, 0.7193], ["O", 0.5132, 0.5905, 0.679], ["O", 0.9674, 0.4393, 0.9092], ["Hf", 0.6025, 0.6522, 0.8229], ["O", 0.1809, 0.3466, 0.9606], ["O", 0.2652, 0.6846, 0.9016], ["O", 0.4337, 0.6091, 0.7422], ["Lu", 0.2692, 0.2144, 0.7025], ["O", 0.9545, 0.3135, 0.7466], ["O", 0.82, 0.7638, 0.8074], ["Hf", 0.3096, 0.0484, 0.8831], ["O", 0.6589, 0.7863, 0.8562], ["O", 0.2902, 0.6354, 0.6277], ["O", 0.9061, 0.2193, 0.6866], ["O", 0.5066, 0.5165, 0.96], ["O", 0.65, 0.1918, 0.6827], ["O", 0.4617, 0.2879, 0.6762], ["Lu", 0.1786, 0.4883, 0.8187], ["Hf", 0.4793, 0.1303, 0.6521], ["Hf", 0.8096, 0.8563, 0.7703], ["O", 0.8136, 0.0334, 0.7556], ["O", 0.1463, 0.7905, 0.6256], ["Hf", 0.8279, 0.3082, 0.6575], ["O", 0.3176, 0.6709, 0.9607], ["O", 0.9607, 0.6744, 0.9131], ["O", 0.1384, 0.6267, 0.7283], ["O", 0.0956, 0.0613, 0.6825], ["O", 0.6809, 0.8551, 0.9619], ["O", 0.2089, 0.3517, 0.6816], ["Hf", 0.118, 0.6359, 0.6524], ["O", 0.2692, 0.4397, 0.9062], ["Lu", 0.6324, 0.4997, 0.6546], ["O", 0.9501, 0.4812, 0.6827], ["Lu", 0.2845, 0.865, 0.7137], ["Lu", 0.6542, 0.6829, 0.9329], ["O", 0.4259, 0.2113, 0.8544], ["Lu", 0.5681, 0.2869, 0.7145], ["O", 0.8357, 0.11, 0.9049], ["O", 0.9964, 0.5035, 0.9632], ["O", 0.5224, 0.8996, 0.7265], ["O", 0.1271, 0.8538, 0.7979], ["O", 0.5109, 0.0222, 0.9606], ["O", 0.8462, 0.872, 0.9133], ["Lu", 0.9409, 0.647, 0.7125], ["Hf", 0.8733, 0.2784, 0.8779], ["O", 0.6837, 0.3404, 0.9636], ["Lu", 0.8358, 0.463, 0.8305], ["Hf", 0.8372, 0.0224, 0.9425], ["Lu", 0.3468, 0.4056, 0.7662], ["O", 0.4178, 0.2425, 0.9074], ["O", 0.856, 0.183, 0.6305], ["Hf", 0.022, 0.8588, 0.9346], ["O", 0.0076, 0.0037, 0.6285], ["O", 0.3772, 0.1966, 0.9615], ["Hf", 0.5779, 0.3741, 0.8797], ["O", 0.237, 0.5965, 0.6784], ["O", 0.9809, 0.9671, 0.8547], ["Lu", 0.0923, 0.4289, 0.7081], ["O", 0.8466, 0.1275, 0.852], ["O", 0.1798, 0.3409, 0.6284], ["O", 0.6354, 0.4915, 0.8419], ["O", 0.2783, 0.6349, 0.7856], ["Lu", 0.1402, 0.9449, 0.6529], ["O", 0.5231, 0.0154, 0.6276], ["O", 0.9874, 0.484, 0.7976], ["Lu", 0.1594, 0.5001, 0.9356], ["Hf", 0.328, 0.5065, 0.6535], ["Lu", 0.418, 0.8385, 0.9314], ["Hf", 0.8285, 0.3702, 0.7674], ["Lu", 0.1123, 0.6792, 0.7704], ["O", 0.708, 0.5184, 0.6999], ["Hf", 0.5787, 0.5924, 0.7173], ["O", 0.6074, 0.7911, 0.7874], ["O", 0.3924, 0.5775, 0.8382], ["O", 0.8005, 0.6431, 0.6308], ["Lu", 0.3469, 0.3529, 0.9356], ["O", 0.021, 0.449, 0.8538], ["O", 0.7552, 0.7426, 0.7363], ["Hf", 0.8507, 0.4925, 0.9378], ["O", 0.8285, 0.6597, 0.9583], ["O", 0.6789, 0.2265, 0.7418], ["O", 0.3205, 0.1205, 0.6284], ["O", 0.9381, 0.6571, 0.8494], ["Hf", 0.5239, 0.1874, 0.9388], ["O", 0.6658, 0.3254, 0.633], ["O", 0.3387, 0.0914, 0.7285], ["Hf", 0.8191, 0.9568, 0.8732], ["O", 0.8781, 0.5491, 0.7528], ["O", 0.4681, 0.3949, 0.7315], ["Lu", 0.4963, 0.3025, 0.8124]]}, "definitions": "The barrier for holes is the channel's valence edge less the insulator's, and that for electrons is the insulator's conduction edge less the channel's. By our own rule, the glass's valence edge passes over one filled level for every 20 anions, which in oxides usually puts it 0.2 to 0.7 eV under the highest, and with nitrogen can put it further. Its conduction edge passes over up to as many empty levels that are spread over fewer than ten atoms.", "run_times": ["r²SCAN and HSE06 on the channel's crystal (4 atoms): 11 s on 16 vCPUs (Intel Xeon).", "melt, quench and vibrations of the glass with PET-MAD, 6 runs (99 atoms): 1,200 to 2,535 s each on 4 vCPUs (AMD EPYC, Intel Xeon).", "r²SCAN relaxation of the glass in the DFT code, 6 runs (99 atoms): 207 to 644 s each on 16 vCPUs (AMD EPYC, Intel Xeon).", "levels of the glass in the DFT code, once with HSE06 and twice with dielectric-dependent PBE0, 6 runs (99 atoms): 538 to 1,775 s each on 16 vCPUs (AMD EPYC, Intel Xeon).", "melt and quench of the insulator on the channel with PET-MAD, 10 runs (287 atoms): 1,375 to 1,988 s each on 16 vCPUs (AMD EPYC).", "r²SCAN relaxation of the stack in the DFT code, 10 runs (377 atoms): 572 to 1,233 s each on 16 vCPUs (AMD EPYC, Intel Xeon)."]}